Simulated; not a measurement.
{"property": "binding of a point defect to a dislocation", "host": "ZnO", "host_structure": "wurtzite", "dislocation": "perfect basal screw dislocation", "burgers_vector": "1/3⟨11-20⟩, 3.24 Å long", "line": "⟨11-20⟩", "form": "shuffle set, in the middle of a six-membered ring (rings as seen along the line)", "defect": "Hg in place of Zn", "series": ["Substitutes for Zn, and its vacancy, at the perfect basal screw dislocation (shuffle set) in ZnO, by defect", "Hg in place of Zn at the dislocations of ZnO, by dislocation"], "definition": "The defect's energy in the perfect crystal less that at its best place found at the core, each over the same cell without it, so that a positive value means attraction. The defect is defined by the atoms added and removed, and may take any shape. The main value has the Fermi level at the middle of each method's own gap, and on each side the charge that HSE06 makes stable there, among those found. The cores' own bands keep their filling.", "cell": "A periodic cell of 576 atoms, 12.9 Å long along the line, has two straight dislocations of opposite sign. Each lies 16 Å from the nearest other, and the cell was strained to cancel its mean stress, except along the line. They were begun undissociated, and the cell is too small for widely split partials. One dislocation takes the defect.", "method": "Plane-wave PAW DFT in our DFT code, at 0 K, with no vibrations or spin–orbit coupling. Every run has a cutoff of 330 eV (the middle of its fade, and below the program's default for many elements) and Gaussian smearing of 0.01 eV. r²SCAN relaxed the structures, at its own lattice. The values in HSE06 and a dielectric-dependent r²SCAN hybrid (23.0% exact exchange, which is 1/ε∞ in r²SCAN) are single points on those. Each supercell's energy follows our DFT code's search for lower electronic states, magnetic ones included. The reference is a perfect supercell of 576 atoms with the same length along the line. Forces are under 0.02 eV/Å, at the k-point (¼, ¼, ¼). Charged cells have Kumagai and Oba's correction, with r²SCAN's static permittivity (a mean of 9.1), and the two cells are aligned by the potential at the atoms farthest from the cores. A charge counts only where our own test finds its carriers bound to the defect, and not spread through the cell or along a core. A carrier that only a hybrid's own relaxation would trap is missed.", "search": "At the core the learned potential PET-MAD made 57 relaxations, from unlike sites and from random leaps. At each charge of the main search another learned potential relaxed 35 starts. DFT relaxed 11 structures: the lowest of those and some sites picked for their strain or bonding, and at other charges its own lowest and some with a bond opened. The perfect crystal was searched likewise, with 3 in DFT.", "known_errors": "This kind of calculation missed its small check against measurements. In Si, r²SCAN binds neutral O 44% and neutral B 90% more strongly than measured, and neutral Au 53% more weakly, though measurements average over sites. A weaker check of sites, mostly against images of nitride alloys, passed with 9 of 10: in eight cases in GaN, AlN and diamond (four from one experiment) r²SCAN puts the solute on the observed side of the core, as its size alone would, and in GaN it picks the dislocation that gathers more Al, but not the one that gathers more Mg. Binding energies in other hosts, and the charge levels, are unchecked. In 15 repeats, a cell with 1.8 times the atoms changed r²SCAN's binding by 0.025 eV (3%) on average, and by up to 0.08 eV (20%) for a charged dopant in GaAs. In 5, a longer line changed it by 0.016 eV (1%) on average. In 29 random cases, two searches from different seeds, one twice as wide and neither with exchanges of atoms, gave main values within 0.05 eV in 25. For a vacancy and an interstitial in SiC they differed by 0.6 and 0.7 eV (19 and 66%). In 6 cases the energy at some charge differed by over 0.1 eV, so the other charges and the levels are less sure. On 67 bindings in 14 semiconductors, r²SCAN in VASP differed by 0.024 eV (2%) on average, and at most by 0.18 eV (43%), for Cu in InP. That leaves out five in which VASP ended in another spin state, and those in which it gave no value. In 58 tests of r²SCAN, PBEsol and RPBE on small cells, these settings gave forces within 0.5% of those at 600 eV with the default cores.", "charge": {"at_the_core": 0, "in_the_perfect_crystal": 0}, "binding_energy_eV": {"r²SCAN": 0.67, "HSE06": 0.66, "dielectric-dependent r²SCAN hybrid": 0.69}, "agreement": "All find attraction. They span 0.03 eV, or 4% of their mean size.", "by_charge": {"+2": {"r²SCAN at the core": "leaves holes in a band", "r²SCAN in the perfect crystal": "leaves holes in a band"}, "0": {"r²SCAN at the core": "4 O at 2.23–2.32 Å, 0.0 μB", "r²SCAN in the perfect crystal": "4 O at 2.23–2.24 Å, 0.0 μB", "binding_eV": {"r²SCAN": 0.67, "HSE06": 0.66}}, "−2": {"r²SCAN at the core": "leaves electrons in a band", "r²SCAN in the perfect crystal": "leaves electrons in a band"}}, "charge_levels": {"about": "Transitions between the charges that count, in eV above the perfect crystal's valence edge, so with no shallow, hydrogen-like ones. HSE06 has only the charges that r²SCAN makes stable in or near its gap, at the core or in the crystal. The core's are given only within the window in which the clean core stays neutral, as judged by the clean array's bands and by opening a bond to trap two carriers, with like trials of one.", "r²SCAN": {"crystal's_gap": 1.26, "in_the_perfect_crystal": "none found", "window": [0.01, 1.19], "at_the_core": "none found", "binding_eV_with_the_Fermi_level_at_the_window's_ends": [0.67, 0.67]}, "HSE06": {"crystal's_gap": 2.54, "in_the_perfect_crystal": "none found", "window": [0.03, 2.46], "at_the_core": "none found", "binding_eV_with_the_Fermi_level_at_the_window's_ends": [0.66, 0.66]}}, "by_place": {"about": "r²SCAN's binding at each unlike place that it relaxed, with the charge 0 there and in the perfect crystal.", "columns": ["x from the core's middle (Å)", "y", "the clean site's volume (% over the crystal's)", "nearest atoms", "binding (eV)"], "rows": [[0.9, -0.9, -0.4, "4 O at 2.23–2.32 Å", 0.67], [-1.0, 1.6, -1.4, "4 O at 2.18–2.32 Å", 0.5], [-1.9, -0.9, -2.4, "4 O at 2.19–2.37 Å", 0.46], [-0.9, -3.5, 0.2, "4 O at 2.21–2.26 Å", 0.17], [7.4, -8.7, -0.2, "4 O at 2.23–2.24 Å", -0.01, "between the dislocations"]]}, "structures_in_r²SCAN": {"about": "Of the main states. Atoms are given in Å from the guest, with z along the line, and at the core y normal to (0001). The crystal's nearest neighbours are 1.97 Å apart. A Löwdin charge depends on its basis, and suits only a comparison of the two places.", "clean_core": {"period_ang": 3.24, "in_6.47_ang_of_line": {"rings_of_3_4_5_or_7_atoms": {}, "atoms_without_their_four_usual_neighbours": {}}, "shortest_and_longest_bonds_ang": {"Zn–O": [1.96, 2.06]}, "least_and_greatest_bond_angle_deg": [88, 132]}, "at_the_core": {"ang_from_the_core's_middle": 1.3, "clean_site's_Voronoi_volume_percent_over_the_crystal's": -0.4, "clean_site's_neighbours": {"O": 4}, "electron's_potential_energy_at_the_clean_site_over_the_far_atoms'_eV": -0.37, "nearest_atoms": "4 O at 2.23–2.32 Å", "ang_off_its_site": 0.01, "host_atoms_that_moved_over_0.3_bonds": 0, "Lowdin_charge_e": 1.25, "moment_added_to_the_cell_muB": 0.0, "atoms": ["Hg 0.00 0.00 0.00", "O 1.09 -0.68 1.83", "O 1.06 -0.73 -1.85", "O -1.95 -0.70 -0.98", "O -0.04 2.14 0.89", "Zn -2.79 0.00 0.68", "Zn 0.93 2.60 -0.82", "O -1.76 -0.60 2.36", "O -0.07 1.89 -2.43", "Zn 0.99 -2.62 1.46", "Zn 2.84 -0.02 -1.44", "O 0.02 -3.21 -0.19", "Zn -1.84 -2.64 -0.66", "Zn -0.02 0.01 3.32", "Zn -0.03 0.00 -3.32", "Zn 0.98 -2.68 -1.85", "O -2.82 1.91 -0.02", "Zn 2.90 0.00 1.87", "O 2.77 1.93 -1.01"]}, "in_the_perfect_crystal": {"nearest_atoms": "4 O at 2.23–2.24 Å", "ang_off_its_site": 0.02, "host_atoms_that_moved_over_0.3_bonds": 0, "Lowdin_charge_e": 1.27, "moment_added_to_the_cell_muB": 0.0, "relaxation_volume_from_the_cell's_pressure_ang3": 9.4, "atoms": ["Hg 0.00 0.00 0.00", "O 2.10 -0.73 0.00", "O -1.07 -0.73 -1.82", "O -1.07 -0.73 1.82", "O -0.01 2.24 0.00", "O -0.01 -3.24 0.00", "Zn 1.91 2.65 0.00", "Zn -0.97 2.65 -1.66", "Zn -0.97 2.65 1.66", "Zn 1.89 -2.69 0.00", "Zn -0.01 -0.01 -3.29", "Zn -0.01 -0.01 3.29", "Zn -0.96 -2.68 1.64", "Zn -0.96 -2.69 -1.64", "Zn 2.85 -0.01 -1.65", "Zn 2.85 -0.01 1.65", "Zn -2.87 -0.01 -1.64", "Zn -2.87 -0.01 1.65"]}}, "run_times": ["r²SCAN relaxation of the host alone in the dipole's cell, with a search for lower electronic states, in our DFT code (576 atoms): 30 s on one H100.", "a search of a defect's sites and shapes, with the learned potential PET-MAD, 2 runs (576 atoms): 270 to 313 s each on 16 vCPUs (AMD EPYC).", "r²SCAN relaxation of the defect in the dipole's cell, with a search for lower electronic states, in our DFT code, 11 runs (576 atoms): 29 to 50 s each on one H100.", "relaxations with a learned potential, and not DFT, 6 runs (576 atoms): 6 to 12 s each on one shared H100.", "HSE06 single point of the defect in the dipole's cell, with a search for lower electronic states, in our DFT code (576 atoms): 64 s on one H100.", "HSE06 single point of the host alone in the dipole's cell, with a search for lower electronic states, in our DFT code (576 atoms): 65 s on one H100.", "r²SCAN relaxation of carriers that the clean core traps, in the dipole's cell, with a search for lower electronic states, in our DFT code, 4 runs (576 atoms): 35 to 72 s each on one H100.", "dielectric-dependent r²SCAN hybrid single point of the defect in the dipole's cell, with a search for lower electronic states, in our DFT code (576 atoms): 87 s on one H100.", "dielectric-dependent r²SCAN hybrid single point of the host alone in the dipole's cell, with a search for lower electronic states, in our DFT code (576 atoms): 84 s on one H100.", "r²SCAN relaxation of the host alone in the perfect supercell, with a search for lower electronic states, in our DFT code (576 atoms): 26 s on one H100.", "r²SCAN relaxation of the defect in the perfect supercell, with a search for lower electronic states, in our DFT code, 3 runs (576 atoms): 31 to 40 s each on one H100.", "HSE06 single point of the defect in the perfect supercell, with a search for lower electronic states, in our DFT code (576 atoms): 66 s on one H100.", "HSE06 single point of the host alone in the perfect supercell, with a search for lower electronic states, in our DFT code (576 atoms): 68 s on one H100.", "dielectric-dependent r²SCAN hybrid single point of the defect in the perfect supercell, with a search for lower electronic states, in our DFT code (576 atoms): 82 s on one H100.", "dielectric-dependent r²SCAN hybrid single point of the host alone in the perfect supercell, with a search for lower electronic states, in our DFT code (576 atoms): 78 s on one H100."]}